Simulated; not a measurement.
{"formula": "Gd(SO4)Cl", "space_group": "P2_1/c", "property": "electronic permittivity and Born charges", "method": {"name": "HSE06 perturbation theory, with the ions held, on the structure from r²SCAN, in its magnetic order", "program": "dft", "known_error": "In our tests of HSE06 on 15 magnetic insulators, beside four in which it gave no value or didn't finish, the electronic permittivity was typically 6% from the measured one, and no crystal's mean error was much over 10%, except in two compounds of Eu, whose values were 20 and 51% too high."}, "notes": ["The indices and the reflectance, at normal incidence, hold well below the gap and above the vibrations, and the polarisability is by Clausius and Mossotti's relation. A single permittivity is a mean over directions, and the single index and the reflectance follow from the mean electronic permittivity. The principal indices are listed lowest first, and the birefringence is their spread.", "Tensors have x along a and y in the plane of a and b, and a Born tensor is that of the atom at its site's listed position, with a row for each direction of the field. An element's sites are numbered in the structure's order.", "The structure's stability wasn't tested in HSE06.", "The remaining notes are on the crystal's structure and ground state.", "The gap in r²SCAN is typically 20 to 30% too narrow, by our tests.", "r²SCAN can choose the wrong magnetic order, or give one to a crystal that really has none."], "caution": "The crystal's structure or ground state is in some doubt; see the notes after the results.", "structure": {"cell": {"a": 9.469, "b": 6.579, "c": 6.811, "beta": 104.99}, "sites": [["Gd", "4e", 0.2363, 0.0967, 0.1737], ["S", "4e", 0.3571, 0.5597, 0.2089], ["Cl", "4e", 0.0302, 0.1367, 0.8058], ["O", "4e", 0.2796, 0.0721, 0.5323], ["O", "4e", 0.281, 0.7458, 0.6961], ["O", "4e", 0.3462, 0.0579, 0.889], ["O", "4e", 0.4919, 0.0896, 0.2972]], "relaxed_in": "r²SCAN", "starting_structure": "a calculated one from the Materials Project"}, "values": {"electronic_permittivity": 3.08, "refractive_index": 1.76, "principal_refractive_indices": [1.734, 1.763, 1.771], "birefringence": 0.037, "reflectance_below_the_gap": 0.075, "electronic_polarisability_Å3_per_formula_unit": 10.0, "electronic_permittivity_tensor": [[3.13, 0, 0.02], [0, 3.11, 0], [0.02, 0, 3.01]], "born_charges_e": [{"site": "Gd", "mean": 4.27, "tensor": [[4.34, -0.13, 0.19], [-0.19, 4.32, -0.05], [-0.12, 0.07, 4.13]]}, {"site": "S", "mean": 4.17, "tensor": [[4.24, 0.21, -0.27], [-0.07, 4.49, 0.07], [0.37, 0.06, 3.77]]}, {"site": "Cl", "mean": -1.24, "tensor": [[-1.48, -0.59, -0.1], [-0.56, -1.02, 0.28], [-0.07, 0.22, -1.23]]}, {"site": "O1", "mean": -1.92, "tensor": [[-1.15, 0.41, -0.18], [0.41, -2.02, 0.61], [-0.23, 0.61, -2.6]]}, {"site": "O2", "mean": -1.8, "tensor": [[-1.36, -0.77, -0.04], [-0.84, -3.12, -0.15], [-0.1, -0.15, -0.91]]}, {"site": "O3", "mean": -1.75, "tensor": [[-1.46, 0.42, 0.61], [0.37, -1.61, -0.45], [0.56, -0.5, -2.18]]}, {"site": "O4", "mean": -1.73, "tensor": [[-3.14, 0.25, -0.2], [0.24, -1.05, 0.02], [-0.41, 0.04, -0.99]]}]}, "ground_state": {"method": "r²SCAN", "program": "dft", "energy_above_hull_meV_per_atom": 0, "magnetic_order": "antiferromagnetic", "kind_of_order_is_decided_in_this_method": false}, "notes_on_the_results": {"notes": ["The remaining notes are on the crystal's structure and ground state.", "The magnetic order is undecided, since the lowest states are too close to rank with confidence.", "The gap depends on the order: in r²SCAN and on the same k-points, another state, with a net moment of 3.5 μB per formula unit, has a gap that is 0.05 eV narrower."]}, "run_times": {"this_property": ["HSE06 single point (28 atoms, 8 k-points, spin-polarised): 41 s on 16 vCPUs (AMD EPYC).", "HSE06 DFPT permittivity and Born charges with their ground state (28 atoms, 8 k-points, further k-points of its own for the field's response, spin-polarised): 7.8 min on 32 vCPUs (AMD EPYC).", "Together these used 4.3 vCPU-hours."]}}